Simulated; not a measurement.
{"formula": "K3NpMo2O10", "space_group": "P-1", "property": "Mössbauer parameters", "of": {"nucleus": "237Np"}, "method": {"name": "r²SCAN", "program": "dft", "known_error": "In our tests its isomer shifts missed 6 measured ones by 6 mm/s on average, of a range of 92."}, "notes": ["The parameters are for atoms at rest. They are calculated with harder PAW data than usual. Velocities are for the γ ray of 59.54 keV. They are calculated without the U, on the structure and in the magnetic order that r²SCAN+U gave. The coupling is eQVzz, for the ground level's tabulated quadrupole moment Q of +3886 mb (Stone, IAEA, INDC(NDS)-0833, 2021).", "The isomer shift is against NpAl₂, from the density at the nucleus by a straight line that is fitted to the measured shifts of 6 sites. So few sites, of which only one is in a metal, make the known error itself unsure. The one of Np(VI) was missed by 16 mm/s when it was left out of the fit. We haven't compared this nucleus's calculated couplings with measured ones.", "Spin–orbit coupling is left out, which can move the gradients at and beside Np. In our tests it moved some heavy elements' by next to nothing, and Bi's in Bi₂Se₃ by over half.", "The gradients are those of the magnetic state, whose order, uneven filling of the orbitals or slight distortion can give a site a gradient or an asymmetry that the structure's symmetry forbids.", "The remaining notes are on the crystal's structure and ground state.", "The ground state's moments on neptunium are the spins alone, without the orbital moments that spin–orbit coupling brings. The real moments on neptunium, and their order, may be quite different, or they may vanish.", "With spin–orbit coupling a gap in r²SCAN+U is usually too narrow, so it needn't be nearer the real one than the gap without.", "r²SCAN+U can choose the wrong magnetic order, or give one to a crystal that really has none."], "caution": "The crystal's structure or ground state is in some doubt; see the notes after the results.", "structure": {"cell": {"a": 7.388, "b": 7.91, "c": 10.314, "alpha": 91.33, "beta": 94.62, "gamma": 109.39}, "sites": [["K", "2i", 0.2124, 0.341, 0.2315], ["K", "2i", 0.2679, 0.6224, 0.5956], ["K", "2i", 0.2791, 0.117, 0.9305], ["Np", "2i", 0.1414, 0.7968, 0.2615], ["Mo", "2i", 0.251, 0.6112, 0.9383], ["Mo", "2i", 0.3029, 0.1279, 0.5738], ["O", "2i", 0.0869, 0.3834, 0.9233], ["O", "2i", 0.0987, 0.5865, 0.3465], ["O", "2i", 0.1744, 0.1935, 0.6938], ["O", "2i", 0.1649, 0.7571, 0.8461], ["O", "2i", 0.1657, 0.9216, 0.4892], ["O", "2i", 0.1711, 1.0006, 0.1713], ["O", "2i", 0.3191, 0.694, 0.1043], ["O", "2i", 0.367, 0.2985, 0.4643], ["O", "2i", 0.4623, 0.6153, 0.8724], ["O", "2i", 0.4853, 0.8968, 0.3484]], "relaxed_in": "r²SCAN+U (U = 1 eV on Np and 2.7 eV on Mo)", "starting_structure": "a calculated one from the Materials Project"}, "values": {"sites": {"Np": {"isomer_shift_mm_per_s": -22, "quadrupole_coupling_mm_per_s": null}}}, "ground_state": {"method": "r²SCAN+U", "program": "dft", "energy_above_hull_meV_per_atom": 0, "magnetic_order": "antiferromagnetic", "kind_of_order_is_decided_in_this_method": false}, "notes_on_the_results": {"notes": ["At Np the calculation gives a quadrupole coupling eQVzz of +113.17 mm/s, from Vzz = +57.8 towards a neighbouring O and η = 0.21, with Vzz in 10²¹ V/m².", "No quadrupole coupling is given as a value, since the f shell may be partly filled, and this calculation can't be relied on for which of its orbitals are filled.", "No hyperfine field is given, since at Np it usually comes mostly from the 5f electrons' orbital moment, which needs spin–orbit coupling.", "The remaining notes are on the crystal's structure and ground state.", "The magnetic order is undecided, since the lowest states are too close to rank with confidence.", "The gap depends on the order: in r²SCAN+U and on the same k-points, another state, with a net moment of 2.0 μB per formula unit, has a gap that is 0.05 eV narrower.", "The electrons with a U may settle in several states, and this is the lowest that a search found in this cell."]}, "run_times": {"this_property": ["r²SCAN single point, 2 runs (32 atoms, spin-polarised): 63 s (18 k-points) and 2.7 min (75 k-points) on 16 vCPUs (AMD EPYC).", "r²SCAN single point with electric field gradients (32 atoms, 75 k-points, spin-polarised, 800 eV cutoff): 7.7 min on 16 vCPUs (AMD EPYC).", "Together these used 3.1 vCPU-hours."]}}